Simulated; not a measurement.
{"formula": "Rb2NiSnBr6", "space_group": "Fm-3m", "property": "magnetic ground state among collinear orders", "method": {"name": "r²SCAN+U+rVV10 (U = 2.4 eV on Ni)", "program": "dft", "known_error": "On oxides and halides with a U in our tests, it told rightly whether a magnet has a net moment or is an antiferromagnet in 158 of 184, missed measured ordered moments by 0.3 μB on average, and gave an order to 10 of 11 that really have none. Its competing phases and elements may have used any of our builds. Put on one zero, their energies agreed within 0.13 meV per atom in nine of ten, but about one magnetic run in fifty ended in another state."}, "notes": ["The moments are spins alone, and a site's is that within a sphere whose radius is about 0.4 of its atom's shortest bond.", "The values with spin–orbit coupling rest on a further run, with no atom moved and the spins started along c. All the others leave it out.", "In our tests on five chlorides and bromides, the gap in r²SCAN with a U was up to 1.5 eV too narrow."], "caution": "Some of these results are doubtful; see the notes after them.", "values": {"magnetic_order": "antiferromagnetic", "kind_of_order_is_decided_in_this_method": true, "net_moment_μB_per_formula_unit": 0.0, "site_moments_μB": {"Ni": [1.56, -1.56]}, "with_spin_orbit": {"sizes_of_spin_moments_μB": {"Ni": 1.55}}, "without_it_on_the_same_k_points": {"sizes_of_spin_moments_μB": {"Ni": 1.55}}, "list_of_orders": [{"order": "the ground state's order (spins opposed in half of the Ni–Ni pairs at 7.67 Å)", "energy_meV_per_magnetic_atom": -47}, {"order": "spins opposed in 2/3 of the Ni–Ni pairs at 7.67 Å", "energy_meV_per_magnetic_atom": -16.4}, {"order": "parallel spins", "energy_meV_per_magnetic_atom": 0}, {"order": "no moments", "energy_meV_per_magnetic_atom": 1261}]}, "structure": {"cell": {"a": 10.849}, "sites": [["Rb", "8c", 0.25, 0.25, 0.25], ["Ni", "4a", 0, 0, 0], ["Sn", "4b", 0.5, 0.5, 0.5], ["Br", "24e", 0.2353, 0, 0]], "relaxed_in": "r²SCAN+U+rVV10 (U = 2.4 eV on Ni)", "starting_structure": "a calculated one from the Open Quantum Materials Database"}, "ground_state": {"method": "r²SCAN+U+rVV10", "program": "dft", "energy_above_hull_meV_per_atom": 49}, "notes_on_the_results": {"notes": ["By their coarse meshes of k-points, the list's energies can be several meV off.", "Spins are opposed in half of the Ni–Ni pairs at 7.67 Å and in all at 10.85 Å. The spins form alternating (111) layers, 6.3 Å apart. With its spins parallel, the net moment is 2.00 μB per formula unit, which counts the spin outside the spheres too.", "This is the lowest state found from four collinear starts. The list's distances and energies, per Ni, are from rougher runs with fewer k-points, on the structure relaxed from parallel spins. With the full k-points, and relaxed only where that promised a gain, this state lies 47 meV per Ni below parallel spins. Relaxing this order promised next to no gain, so its structure is the one to which the parallel start relaxed. In the list, the state at +1261 is a metal."]}}